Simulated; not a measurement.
{"subject": "Segregation of Cl in place of Al to the coincidence interface of IrAl(110) with O-terminated α-quartz SiO2(0001)", "series": ["Guests in place of Al at the coincidence interface of IrAl(110) with O-terminated α-quartz SiO2(0001), in which the guest changes", "Cl in place of Al at the interfaces of IrAl (CsCl type), in which the other material or the faces that meet changes"], "method": "Plane-wave PAW r²SCAN, at a cutoff of 570 eV, with no spin–orbit coupling, zero-point energy or entropy. The periodic cell has 228 sites and one guest for every 1.27 nm² of the interface, 8.5 Å from its images. Its size is fixed, and its second interface, whose atoms are held, is 12.9 Å away across the IrAl. The learned potential PET-MAD proposed forms at the interface from 68 starts. r²SCAN relaxed 6 of those forms, mostly the likeliest to be lowest. The perfect crystal, in a cell of 128 sites, was searched likewise. Throughout, the perfect crystal included, the guest replaces one Al atom. It may prefer another sort of site, which isn't compared here. A guest beside a vacancy wasn't tried, and a large one may lie lower there. Nor was it tried on the sites of the SiO2 or inside that, where it may lie lower. Relaxations ran to 0.015 eV/Å, looser than the program's default, on 3 k-points with a Gaussian smearing of 0.25 eV. Each energy is a single point on 19 k-points, at a smearing of 0.15 eV, with a search for lower electronic states, extrapolated to no smearing. In those the program solves a few k-points and interpolates to the rest, which isn't its default, and the search's trials take a coarser mesh. The other cells' meshes are about as dense. The other methods are such single points on r²SCAN's lowest structures, scaled to their own volume of IrAl: PBEsol (510 eV, lengths × 0.9984) and RPBE (510 eV, lengths × 1.0128). Neighbours are an element's atoms up to 1.25 times as far as its nearest. A segregation energy is a form's energy less that of the guest's lowest form in the perfect crystal, so a negative one means that the interface binds it. The perfect crystal's lowest form was also relaxed in r²SCAN in a cell of 432 sites. That changes its lowest energy by -0.22 eV in r²SCAN, and the segregation energies count from there. PBEsol and RPBE take r²SCAN's change. Whether the guest would dissolve or precipitate isn't tested.", "known_errors": "In our tests on 6 cases at interfaces, twice the area moved the lowest segregation energy by 0.04 eV on average (8% of the mean size, and at most 0.11 eV), and the change in the work of separation by 0.07 eV on average (8% of the mean size, and at most 0.18 eV). Harder searches on other potentials found a form over 0.05 eV lower, in the bulk or at the interface, in none of 20 random cases, and on the faces in 4 of 20. None of those tests had a compound wire or SiO2. Perfect IrAl is barely stable against vacancies, and in r²SCAN slightly unstable. ", "lab_check": "Too few measurements could be compared to pass or fail our segregation energies at interfaces. Against the only one, a loosely measured enthalpy at Al's interface with Al₂O₃, r²SCAN bound the guest too weakly, by 57% of the measured size.", "clean_interface": {"method": "r²SCAN", "surface_cells_of_wire_and_partner": [10, 6], "angle_between_their_shortest_lattice_vectors_deg": 0.0, "wire_strain_percent": 0, "partner_principal_strains_percent": [1.4, -0.6], "wire_thickness_A": 12.9, "partner_thickness_A": 11.5, "wire_atoms_in_a_full_layer": 20, "wire_atoms_added_at_the_interface": 6, "wires_outer_layers": [{"atoms": 6, "spacing_from_the_partners_first_layer_A": 0.51}, {"atoms": 20, "spacing_from_the_partners_first_layer_A": 2.4}], "pairs_across_the_interface": {"Al-O": {"shortest_A": 1.7, "within_2.24_A": {"pairs_per_nm2": 14.2, "mean_A": 1.84}}, "Al-Si": {"shortest_A": 3.0}, "Ir-O": {"shortest_A": 3.05}, "Ir-Si": {"shortest_A": 4.02}}, "work_of_separation_J_m2": 6.38, "parted_face": "The faces keep the interface's own arrangement or number of atoms, so they aren't both perfect.", "work_of_adhesion_against_a_perfect_face_J_m2": 5.23, "work_of_parting_one_layer_within_the_wire_J_m2": 3.75, "bonds_that_the_partners_bare_face_formed_A": {"O-O": [1.61, 1.61, 1.61, 1.61, 1.62, 1.62]}, "partner": "Every layer of it has distorted, by 0.19 to 1.0 Å.", "found_by": "learned potentials' searches over translations and the number of the wire's formula units, with the lowest forms relaxed in r²SCAN. The orientation and termination were chosen, and the interface was kept sharp.", "antisites": "The clean interface already has Ir on sites of the crystal's Al (1.3 to 1.4 Å from the plane). Sites here are named by their atoms in the clean cell. So a guest or vacancy in such an atom's place is really on the other sublattice, and its binding includes that antisite's removal, while the other element in its place restores the crystal's order."}, "doubts": ["Some of these results are doubtful; see the notes after them."], "in_the_perfect_crystal": [{"form": "in place of Al", "r²SCAN": {"site_without_the_guest": {"neighbours": "8 Ir at a mean 2.59 Å and 6 Al at a mean 2.99 Å", "Voronoi_volume_A3": 13.4}, "guest_to_neighbours_A": {"Ir": [2.71, 2.71, 2.71, 2.71, 2.71, 2.71, 2.71, 2.71], "Al": [2.97, 2.97, 2.97, 2.97, 2.97, 2.97]}, "guest_Voronoi_volume_A3": 14.7, "largest_move_of_the_host_A": 0.12, "guest_Bader_charge_e": -0.51}}], "at_the_interface": [{"form": "off its site, on the plane, with one Al site (the roomiest) left empty 1.8 Å away", "such_places_per_nm2": 0.79, "r²SCAN": {"site_without_the_guest": {"neighbours": "6 Ir at a mean 2.60 Å and 5 Al at a mean 3.03 Å", "Voronoi_volume_A3": 17.4}, "guest_off_that_site_A": 1.83, "guest_to_neighbours_A": {"Ir": [2.39, 2.4], "O": [3.0, 3.04, 3.04, 3.14, 3.3, 3.72], "Al": [3.09, 3.15, 3.33, 3.35, 3.43, 3.45, 3.79], "Si": [3.18, 3.84]}, "guest_Voronoi_volume_A3": 21.0, "largest_move_of_the_host_A": 0.21, "guest_Bader_charge_e": -0.46, "segregation_energy_eV": -3.9}}, {"form": "off its site, on the plane, with one Al site left empty 1.8 Å away", "such_places_per_nm2": 0.79, "r²SCAN": {"site_without_the_guest": {"neighbours": "6 Ir at a mean 2.61 Å, 5 Al at a mean 2.99 Å and 3 O at a mean 3.65 Å", "Voronoi_volume_A3": 17.2}, "guest_off_that_site_A": 1.83, "guest_to_neighbours_A": {"Ir": [2.35, 2.44], "O": [2.9, 3.02, 3.06, 3.13, 3.38], "Al": [3.08, 3.13, 3.24, 3.27, 3.3, 3.44, 3.74], "Si": [3.09]}, "guest_Voronoi_volume_A3": 20.5, "largest_move_of_the_host_A": 0.3, "guest_Bader_charge_e": -0.47, "segregation_energy_eV": -3.68}}, {"form": "off its site, 0.3 Å from the plane, towards the SiO2, with one Al site left empty 2.1 Å away", "such_places_per_nm2": 0.79, "r²SCAN": {"site_without_the_guest": {"neighbours": "1 O at a mean 1.89 Å and 6 Ir at a mean 2.76 Å", "Voronoi_volume_A3": 15.9}, "guest_off_that_site_A": 2.1, "guest_to_neighbours_A": {"Ir": [2.33, 2.43], "Al": [2.36], "O": [2.97, 3.0, 3.06, 3.14, 3.36, 3.36], "Si": [3.01]}, "guest_Voronoi_volume_A3": 20.4, "largest_move_of_the_host_A": 0.63, "guest_Bader_charge_e": -0.56, "segregation_energy_eV": -3.24}}, {"form": "off its site, 0.5 Å from the plane, towards the SiO2, with one Al site left empty 2.3 Å away", "such_places_per_nm2": 0.79, "r²SCAN": {"site_without_the_guest": {"neighbours": "2 O at a mean 1.75 Å", "Voronoi_volume_A3": 14.2}, "guest_off_that_site_A": 2.27, "guest_to_neighbours_A": {"Ir": [2.37, 2.4], "O": [2.87, 2.89, 3.15, 3.17, 3.25, 3.52, 3.53], "Al": [2.95, 3.2, 3.32, 3.41]}, "guest_Voronoi_volume_A3": 19.4, "largest_move_of_the_host_A": 1.02, "guest_Bader_charge_e": -0.42, "segregation_energy_eV": -3.13}}, {"form": "off its site, 0.4 Å from the plane, towards the SiO2, with one Al site left empty 2.7 Å away", "such_places_per_nm2": 0.79, "r²SCAN": {"site_without_the_guest": {"neighbours": "2 O at a mean 1.75 Å", "Voronoi_volume_A3": 14.9}, "guest_off_that_site_A": 2.71, "guest_to_neighbours_A": {"Ir": [2.32, 2.37], "O": [2.72, 2.86, 3.04, 3.29, 3.31], "Si": [2.98, 3.37, 3.7], "Al": [3.1, 3.23, 3.47, 3.69, 3.79]}, "guest_Voronoi_volume_A3": 19.0, "largest_move_of_the_host_A": 1.06, "guest_Bader_charge_e": -0.37, "segregation_energy_eV": -2.91}}, {"form": "off its site, 0.2 Å from the plane, towards the SiO2, with one Al site left empty 2.9 Å away", "such_places_per_nm2": 0.79, "r²SCAN": {"site_without_the_guest": {"neighbours": "1 O at a mean 1.91 Å and 7 Ir at a mean 2.84 Å", "Voronoi_volume_A3": 15.5}, "guest_off_that_site_A": 2.87, "guest_to_neighbours_A": {"Ir": [2.32, 2.37, 2.6], "O": [2.84, 3.01, 3.11, 3.18, 3.22, 3.54]}, "guest_Voronoi_volume_A3": 19.2, "largest_move_of_the_host_A": 0.59, "guest_Bader_charge_e": -0.33, "segregation_energy_eV": -2.81}}], "lowest_form": {"segregation_energy_eV": {"r²SCAN": -3.9, "PBEsol": -3.2, "RPBE": -3.2}, "agreement": "The methods agree on the sign. In r²SCAN, PBEsol and RPBE the interface binds the guest. They span 0.70 eV, or 18% of the largest."}, "cohesion": {"method": "The cell is parted between its two materials by 13 Å of vacuum, with a dipole correction, and relaxed. The change in the work of separation is the guest's energy on the faces less that in its lowest form at the interface (Rice and Wang's measure), so a positive one strengthens it and a negative one embrittles it. This is ideal brittle parting, with no plasticity, and it matters only as far as the guest gathers there. r²SCAN relaxed 4 of the potential's forms on the faces. The two materials stay joined at the cell's second interface.", "lab_check": "This sort missed its lab check, of the sign of a guest's effect on adhesion. With the guest in the lowest form that counted on either face, r²SCAN (in some cases r²SCAN+rVV10) had the right sign in 12 of 13 cases where it lowers a measured adhesion, and in 6 of 11 where it raises one (3 of 11 before we found values on oxides' faces unsound, and stopped counting them). With the guest kept on the wire's face those were 9 of 13 and 9 of 11. Most of the measurements are loose, and a bare face can be far more reactive than a real one.", "doubts": ["The bare oxygen-rich face is far more reactive than a real one, and the lowest way of pairing its oxygens wasn't searched for.", "Some of these results are doubtful; see the notes after them."], "with_the_guest_on_the_face_of_the_wire": {"form": "in place of Al, in the outermost plane of the face of IrAl", "r²SCAN": {"site_without_the_guest": {"neighbours": "2 Ir at a mean 2.40 Å and 2 Al at a mean 2.83 Å"}, "guest_off_that_site_A": 1.41, "guest_to_neighbours_A": {"Al": [2.38], "Ir": [2.52]}, "largest_move_of_the_host_A": 0.27, "guest_Bader_charge_e": -0.7, "change_in_work_function_eV": 0.25, "segregation_energy_eV": -7.13}, "change_in_work_of_separation_eV_per_guest": {"r²SCAN": -3.23, "PBEsol": -3.18, "RPBE": -3.25}, "at_this_coverage": {"r²SCAN": {"J_m2": -0.41, "percent_of_the_clean_work": -6.4}}, "agreement": "The methods agree on the sign. In r²SCAN, PBEsol and RPBE it lowers the work of this parting, which may not be the easiest. They span 0.07 eV, or 2% of the largest."}, "with_the_guest_on_the_face_of_the_other_material": "No value is given. That parting may be the easier one.", "notes_on_the_results": {"doubts": ["A form on the faces that relaxed about 1.4 eV lower isn't counted, since in it the guest and another defect lie apart.", "The clean IrAl parts more easily within itself, so this isn't where the joint would break, and its own atoms may also gain by staying on the other face.", "So its faces are metastable, and the value of a guest that disturbs them is unsure by up to about 1.8 eV."]}}, "structure": {"about": "The lowest form at the interface, relaxed in r²SCAN, in Å, from the guest outwards. The interface is normal to z.", "cell": [[0.0, 8.467, 0.0], [-14.968, 0.0, 0.0], [-0.551, -0.964, 24.381]], "atoms": "Cl 0.00 0.00 0.00; Ir -1.40 1.02 -1.65; Ir 1.44 1.14 -1.55; O 2.77 -0.76 0.85; O 1.17 0.07 2.80; O -2.87 -0.58 0.84; Al -2.79 1.24 0.44; O 0.87 -2.37 1.85; Al 0.27 -3.11 0.43; Si 1.92 -1.23 2.22; O -1.99 1.91 1.80; Al -0.15 3.17 -1.01; Al 3.18 0.93 0.42; Al -3.09 -1.12 -0.98; Al 3.01 -1.32 -1.04; O -0.16 3.61 0.84; Ir -1.54 -3.11 -1.53; Al 0.03 0.93 -3.68; Si -0.91 3.01 2.20; Ir 1.51 -3.31 -1.63; O 0.25 2.47 3.20; Ir -1.49 -1.15 -3.62; Ir 1.51 -1.15 -3.61; Si 0.79 1.14 3.95; Si -3.44 -1.24 2.26; O 3.47 1.92 1.77; O -2.28 -1.73 3.29; Ir -2.94 3.21 -1.34; Al 2.97 3.14 -1.50; Al 2.99 0.95 -3.57; Al -3.02 0.95 -3.56; O 2.99 -1.70 3.33; Al -0.03 -3.25 -3.55; Ir 4.51 0.94 -1.57; Ir -4.54 1.02 -1.48; Ir -1.50 3.04 -3.63; O -0.35 0.56 4.93; Ir 1.49 3.06 -3.68; O -4.22 0.02 2.93; O -1.64 -4.20 2.90; O -4.43 -2.42 1.88; Si -1.78 -3.08 4.04; O 2.12 1.45 4.83; O -0.35 -2.86 4.76; Al -2.99 -3.24 -3.62; O -2.86 1.40 4.74; Ir -4.49 -3.18 -1.62; Al 3.00 -3.25 -3.66; Al 0.00 -1.15 -5.67; Ir 4.51 -3.28 -1.64; Si 4.49 3.06 2.25; Ir -4.53 -1.10 -3.61; Ir 4.54 -1.13 -3.63; Ir -1.49 0.97 -5.76; Si -4.30 1.17 4.06; Ir 1.51 0.95 -5.76; Si -1.72 0.83 5.74; Si 3.39 -3.12 4.00; O 3.63 -4.17 2.80; O -4.78 2.54 3.32; Al -5.73 -2.67 0.76; Ir -6.15 -1.13 -1.23; Ir 6.17 -1.12 -1.22; Al -2.98 -1.13 -5.65; Al 0.00 3.08 -5.71; Al 2.99 -1.15 -5.66; O 2.19 -3.64 4.95; Al 5.71 -3.11 0.48; Ir -4.47 3.10 -3.60; Ir 4.48 3.08 -3.65; Al 5.77 3.00 -0.80; O 5.45 3.56 0.98; Al -5.73 3.20 -0.74; O 5.80 -2.45 2.05; Si 3.18 0.84 5.88; Si 0.80 -3.46 5.73; O 6.04 -0.04 3.05; Ir -1.49 -3.28 -5.73; Ir 1.48 -3.28 -5.74; Al -6.75 0.29 0.71; O -2.16 -0.58 6.41; O 5.43 2.50 3.43; O -2.83 -3.58 5.17; O 4.62 0.68 5.18; O 2.74 -0.62 6.42; O -5.77 3.88 1.02; Al -6.00 1.01 -3.57; Al 6.01 1.00 -3.62; Al -2.99 3.09 -5.68; Al 2.99 3.08 -5.70; Si -6.06 2.96 2.38; O -6.72 1.60 1.85; O -6.89 -1.22 1.72; Si 5.79 1.11 4.16; O 0.39 3.57 6.34; Ir -4.48 0.99 -5.73; O -1.52 1.91 6.92; Ir 4.49 0.98 -5.74; O 4.74 -2.92 4.86; O 0.98 -2.45 6.98; Si 6.80 -1.43 2.74; O -5.33 0.67 5.21; Al -6.00 -3.25 -3.59; Ir 7.46 1.20 -1.53; Al 6.02 -3.26 -3.60; Si 1.85 -1.26 7.61; Al 0.01 0.97 -7.87; Ir -4.48 -3.26 -5.72; Ir 4.50 -3.27 -5.74; Ir -1.49 -1.14 -7.82; Ir 1.50 -1.16 -7.82; O -5.41 -3.21 5.02; O 3.26 1.80 7.18; Si -4.19 -3.45 6.03; Si -0.52 3.00 7.56; O 0.88 -0.15 8.25; Si -3.02 -1.15 7.65; Al -5.96 -1.13 -5.69; Al 5.97 -1.14 -5.70; Ir 7.45 -3.44 -1.48; Ir 7.47 -1.12 -3.69; O -4.09 -2.21 7.06; Al 2.99 0.98 -7.86; Al -2.99 0.98 -7.87; Al -0.01 -3.26 -7.87; Ir -1.49 3.08 -7.83; Ir 1.49 3.10 -7.83; O -6.94 3.99 3.27; O -7.51 -2.00 4.09; Al -5.99 3.10 -5.66; O 7.14 1.36 4.99; Al 6.01 3.09 -5.69; Ir 7.48 3.11 -3.63; Si -6.91 -3.44 4.51; Si 5.63 -3.44 6.10; Al -2.97 -3.24 -7.86; Al 2.99 -3.26 -7.85; O -4.50 3.68 6.89; O 0.34 2.32 8.73; Si -6.70 0.87 6.02; Ir -4.47 -1.14 -7.80; Ir 4.49 -1.14 -7.80; O -3.82 0.07 8.33; O 4.89 3.78 6.78; O -2.10 -1.86 8.76; O -1.32 -4.24 8.20; Si 4.05 3.01 7.89; O 2.80 -1.84 8.79; O 5.81 -2.23 7.16; Ir 7.49 0.98 -5.74; Si 0.54 0.88 9.44; Ir 4.49 3.09 -7.81; Ir -4.49 3.11 -7.81; O -7.18 -0.48 6.78; O -6.54 2.01 7.14; Al -5.96 0.99 -7.84; O 7.09 -3.98 5.67; Al 5.99 0.99 -7.85; Ir 7.49 -3.25 -5.75; Al 0.03 -1.14 -9.97; Ir 1.49 0.98 -9.93; Ir -1.49 0.97 -9.95; Si -1.94 -3.34 9.39; Si -5.59 3.05 7.91; O 3.04 -4.45 8.62; O 5.80 -0.04 8.52; O -0.70 0.38 10.30; Al 6.00 -3.25 -7.85; Al -5.98 -3.24 -7.86; Si 6.77 -1.14 7.84; Al 3.01 -1.13 -9.93; Al 0.01 3.08 -10.03; Al -2.96 -1.17 -10.02; Ir -1.47 -3.26 -9.92; Ir 1.50 -3.27 -9.95; Si 2.99 -3.20 9.64; O -4.87 2.30 9.13; Si -4.46 0.82 9.61; O 5.10 2.45 9.00; O 1.80 1.06 10.48; Al -3.00 3.11 -9.90; Al 3.01 3.08 -9.94; Ir 7.49 -1.13 -7.80; Ir -4.47 0.98 -9.92; Ir 4.49 0.98 -9.91; O -3.31 -3.97 9.87; Si 5.57 1.07 9.66; O -0.99 -3.26 10.72; Ir 7.50 3.10 -7.80; Ir 4.49 -3.24 -9.90; Ir -4.49 -3.22 -9.91; O 1.80 -3.45 10.72; O -3.44 0.99 10.88; O -6.57 -4.29 8.53; Al -5.99 -1.12 -9.88; Al 6.00 -1.15 -9.91; O -5.68 -0.02 10.20; O 4.46 0.61 10.81; O -7.32 -1.85 9.01; O 4.37 -3.10 10.51; Al 6.00 3.11 -9.89; Al 2.69 0.12 11.70; Al -5.96 3.09 -9.97; Al -0.60 0.13 12.03; Ir 1.63 -0.88 -11.92; Ir -1.38 -1.05 -11.97; Si -6.87 -3.22 9.68; Ir 7.51 1.01 -9.87; Al -2.96 0.87 -12.08; Ir -1.64 3.31 -11.91; Ir 1.62 3.17 -11.96; O -5.63 -3.27 10.78; O 6.93 1.22 10.54; Ir 4.54 -1.01 -11.89; Al -3.90 -4.02 11.49; Ir -4.62 -0.96 -11.90; Ir 7.49 -3.25 -9.92; Al -0.51 -4.29 12.11; Al 2.97 -3.20 -12.12; Ir -4.42 3.31 -11.90; Ir 4.59 3.35 -11.90; Al -6.79 0.23 11.53; O 6.98 -3.67 10.81; Al 5.97 1.03 -12.03; Al 5.39 -4.05 11.69; Al -6.06 -3.24 -12.15; Ir 7.53 -0.88 -11.87; Ir 7.43 3.23 -11.89"}, "notes_on_the_results": {"doubts": ["In r²SCAN, at the interface, the cell without the guest is magnetic, which may be an artefact."]}, "run_times": ["relaxations with the learned potential PET-MAD, which propose the guest's sites, 3 runs (128 to 228 atoms): 54 to 1,094 s each on 16 vCPUs (AMD EPYC, Intel Xeon).", "r²SCAN relaxation, 3 runs (128 atoms): 139 to 220 s each on 8 vCPUs (AMD EPYC, Intel Xeon).", "r²SCAN single point, with a search for lower electronic states, in the DFT code (128 atoms): 34 s on one H200.", "r²SCAN single point, with a search for lower electronic states, in the DFT code, 2 runs (128 atoms): 317 to 322 s each on 16 vCPUs (AMD EPYC).", "PBEsol stresses of the perfect crystal, for its lattice, in the DFT code (2 atoms): 8 s on 16 vCPUs (AMD EPYC).", "PBEsol single point, with a search for lower electronic states, in the DFT code, 2 runs (128 atoms): 96 to 143 s each on 16 vCPUs (AMD EPYC).", "RPBE stresses of the perfect crystal, for its lattice, in the DFT code (2 atoms): 8 s on 16 vCPUs (AMD EPYC).", "RPBE single point, with a search for lower electronic states, in the DFT code (128 atoms): 121 s on 16 vCPUs (AMD EPYC).", "RPBE single point, with a search for lower electronic states, in the DFT code (128 atoms): 27 s on one H200.", "r²SCAN relaxation, 6 runs (228 to 432 atoms): 20 to 26 s each on one H100.", "r²SCAN relaxation, 14 runs (228 atoms): 290 to 1,402 s each on 16 vCPUs (AMD EPYC, Intel Xeon).", "r²SCAN single point, with a search for lower electronic states, in the DFT code, 12 runs (128 to 432 atoms): 43 to 191 s each on one H100.", "r²SCAN single point, with a search for lower electronic states, in the DFT code, 2 runs (228 atoms): 1,260 to 1,370 s each on 32 vCPUs (AMD EPYC, Intel Xeon).", "PBEsol single point, with a search for lower electronic states, in the DFT code, 5 runs (228 atoms): 31 to 46 s each on one H100.", "RPBE single point, with a search for lower electronic states, in the DFT code, 5 runs (228 atoms): 34 to 60 s each on one H100."]}